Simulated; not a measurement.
{"formula": "AgBiMo4O14", "space_group": "I4", "property": "vacancy", "of": {"defect": "O vacancy", "charge": 0}, "method": {"name": "r²SCAN supercell, relaxed in a fixed cell", "program": "dft", "known_error": "In 25 pure metals the vacancy's energy was 0.3 eV from the measured one on average and up to 1.1 eV off, and O's in twelve oxides 0.8 eV and up to 1.9; no alloy or metallic compound was checked, and of magnetic compounds only two oxides, whose O vacancies were 0.3 and 0.9 eV too high."}, "notes": ["Only the neutral defect was calculated, though in a crystal with a gap a charged one may cost less.", "An element's sites are numbered in the order in which the structure lists them.", "The values leave out spin–orbit coupling.", "The remaining notes are on the crystal's structure and ground state.", "r²SCAN puts Cu's and Ag's filled d levels too high, so such a compound's gap is typically 0.8 to 1.5 eV too narrow, and can close.", "With spin–orbit coupling a gap in r²SCAN is usually too narrow, so it needn't be nearer the real one than the gap without."], "values": {"formation_energy_with_its_atom_put_in_its_element_eV": null, "element_as": null, "change_of_net_moment_muB": null}, "structure": {"cell": {"a": 8.939, "c": 8.26}, "sites": [["Ag", "2a", 0, 0, 0.0025], ["Bi", "2a", 0, 0, 0.4089], ["Mo", "8c", 0.1226, 0.3333, 0.7178], ["O", "4b", 0, 0.5, 0.1828], ["O", "8c", 0.0656, 0.2449, 0.8917], ["O", "8c", 0.1039, 0.2095, 0.5556], ["O", "8c", 0.1097, 0.8091, 0.2365]], "relaxed_in": "r²SCAN", "starting_structure": "a calculated one from the Open Quantum Materials Database"}, "ground_state": {"method": "r²SCAN", "program": "dft", "energy_above_hull_meV_per_atom": 45, "magnetic_order": "none"}, "notes_on_the_results": {"notes": ["Its energy isn't settled. Of the 45 atoms over 5.1 Å away, it moves 8 by more than the 0.5 Å that is allowed. The largest such move is O's 0.87 Å, so the supercell may be too small for it, or the crystal unstable. In a supercell of 80 atoms that repeats every 12.2 Å, the calculation gave 3.30 eV for the vacancy on O2, against O₂ molecules. The vacancy is set against the supercell relaxed without it, which lies 0.04 eV under the undistorted crystal. A lone vacancy's energy in this crystal may be very different, so nothing here counts as a value. A learned potential (PET-OMat) gave DFT its first guess."]}, "run_times": {"this_property": ["The learned potential PET-OMat, relaxations of a supercell with a vacancy (79 atoms, 4 defect positions): 4.2 min on 16 vCPUs (AMD EPYC).", "r²SCAN relaxation in a fixed cell, 9 runs (2×2×2 k-mesh): from 93 s (80 atoms, 13 steps) to 5.3 min (79 atoms, spin-polarised, 20 steps) on 16 vCPUs (AMD EPYC), summing to 26 min.", "r²SCAN single point, 20 runs: from 24 s (79 atoms, 2×2×2 k-mesh) to 1.7 min (79 atoms, 16 k-points, spin-polarised) on 16 vCPUs (AMD EPYC), summing to 20 min.", "r²SCAN single point, 2 runs (20 atoms): 13 s (32 k-points) and 15 s (4×4×4 k-mesh) on 4 vCPUs (AMD EPYC).", "Together these used 13 vCPU-hours.", "Its runs, timed or not, include those on the perfect crystal, but not any shared ones behind its element's energy."]}}